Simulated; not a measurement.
{"formula": "MgRh2PdC", "space_group": "P4/mmm", "property": "orbital make-up of the electronic states", "method": {"name": "r²SCAN, with Löwdin's projections of the states", "program": "our DFT code", "known_error": "In our tests on 61 crystals, our DFT code and VASP agreed within 0.05 eV on a centre and 1 point on a share nine times in ten, but another choice of orbitals often changes a share by 10 to 60% of itself, and typically moves a centre by 0.1 eV, or by 0.3 for an early metal's d and 0.7 for a metal's p."}, "notes": ["Our DFT code projects the states on free atoms' orbitals, made orthogonal by Löwdin's method, and our own script averages over energy, so counts and shares are approximate.", "A shell's centre is the mean energy of the middle 80% of its filled states, over all its element's atoms, and its marks are the means around their 10% and 90% points. Its count includes its share of the bonds, so a formally empty shell has one too.", "Energies are from the Fermi level, and states are counted down to −12 eV, or −17 for C 2p. A shell may have gaps between its marks, so its centre is a mean and needn't be a level. Weight in a distant band can pull a mark far out, and the centre too.", "Densities of states are of both spins, and are converged to about 5%, except beside narrow peaks and in dips. Those at the Fermi level are averaged over about 0.1 eV, so beside a steep edge they take in its tail.", "The rest of the states lies in shells that aren't named, such as most elements' outer s, or in no orbital, as between the atoms. Most metals' empty p shells aren't projected on, so their neighbours' counts and shares take in part of that weight."], "values": {"filled_shells": {"Rh 4d": {"electrons_per_atom": 8.2, "centre_eV": -2.48, "lower_mark_eV": -5.4, "upper_mark_eV": -0.7}, "Pd 4d": {"electrons_per_atom": 9.1, "centre_eV": -3.38, "lower_mark_eV": -5.6, "upper_mark_eV": -1.3}, "C 2p": {"electrons_per_atom": 3.2, "centre_eV": -5.75, "lower_mark_eV": -7.5, "upper_mark_eV": -2.4}}, "states_at_the_fermi_level_per_eV_per_atom": 0.16, "mean_states_per_eV_per_atom_in_ranges_from_the_fermi_level": {"−1.5 to 0 eV": 0.9, "−0.3 to 0 eV": 0.42, "0 to 0.3 eV": 0.15, "0 to 1.5 eV": 0.35}, "shares_at_the_fermi_level_percent": {"Rh 4d": 47, "Pd 4d": 22, "C 2p": 14, "the rest": 17}, "states_at_the_fermi_level_per_eV_per_atom_of_its_element": {"Rh 4d": 0.19, "Pd 4d": 0.17, "C 2p": 0.12}}, "structure": {"cell": {"a": 4.016, "c": 4.165}, "sites": [["Mg", "1a", 0, 0, 0], ["Rh", "2e", 0, 0.5, 0.5], ["Pd", "1c", 0.5, 0.5, 0], ["C", "1d", 0.5, 0.5, 0.5]], "relaxed_in": "r²SCAN", "starting_structure": "a calculated one from the Alexandria database"}, "ground_state": {"method": "r²SCAN", "program": "our DFT code", "energy_above_hull_meV_per_atom": 59, "magnetic_order": "none"}, "notes_on_the_results": {"notes": ["Within 1.5 eV of the Fermi level the density of states, per eV and atom and averaged over about 0.1 eV, is highest (1.19) at −1.05 eV. Within 1.5 eV of the Fermi level it is lowest (0.13) at +0.05 eV."]}, "run_times": {"this_property": ["Our DFT code, r²SCAN single point with density of states (5 atoms, 9×9×9 k-mesh, 16×16×16 k-mesh for the density of states): 38 s on 4 vCPUs (Intel Xeon)."]}}